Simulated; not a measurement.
{"material": "amorphous SiO₂/largely crystalline HfO₂ with an oxide layer of 50% Be and 50% Nb", "family": "dipole layers between amorphous silica and largely crystalline hafnia", "design": {"dopant": "Nb", "codopant": "Be", "share": 50}, "added_cations_1e14_per_cm2": {"Be": 3.63, "Nb": 3.63}, "method": "Learned potentials made this structure. NEP89 quenched the two films, and PET-MAD relaxed them, and then, with every mass set to 25 u, melted the middle of the stack at 5000 K, held it at 3200 K for 4.5 ps, cooled it to 1400 K in 9 ps and then to 100 K, and relaxed it. r²SCAN at 500 eV (PAW, Γ point, dipole correction) then relaxed it for up to 12 steps, towards 0.12 eV/Å. Atoms tagged 0 stayed where the potentials put them, and those tagged 2 moved as one body. The undoped stacks' and crystalline oxides' values were calculated beforehand in the DFT code, with the same PAW files. A threshold shift is the vacuum step of a blank, which is the same stack with a layer of HfO₂, less this stack's.", "check_against_measurements": "This method missed its check: for six elements, differences between mean shifts were 0.32 V off, where 0.25 was allowed and predicting no change gives 0.44. That supports a large change's direction, and not its size. The other quantities are unchecked. No measured shift was compared for Be. No measured shift was compared for Nb.", "limits": "There is no silicon channel, gate metal or fixed charge, and the layer was put at the interface by hand. The potentials have no explicit long-range electrostatics. PET-MAD's energies favour large dipoles more than r²SCAN's do, so it probably exaggerates differences between layers. The slab's free faces can set its gap. The melt's height is fixed by an assumed volume for each oxide, which the added thickness mostly repeats.", "note": "This is one small glass. Its step scatters from glass to glass by 0.6 to 1.2 V, depending on the layer, so only the mean of many is a prediction. A state's shares are as the DFT code divides it among the atoms, and another division would give other shares.", "zero_of_the_shifts": "The blank only adds HfO₂ to HfO₂, which should shift nothing, yet its vacuum step lies 0.26 ± 0.05 V from that of the stack with no layer, for an unknown cause. So the zero of these shifts is unsure by about that much, and those from the blank were mostly more negative than the measured ones. This layer's mean shift is negative from the blank and positive from the stack with no layer, so the calculation doesn't show which way it moves a threshold.", "threshold_shift_of_all_cells_V": {"mean": -0.103, "standard_error": 0.074, "cells": 126, "mean_from_the_stack_with_no_layer": 0.166}, "r2SCAN": {"vacuum_step_hafnia_less_silica_eV": -2.033, "slab_gap_eV": 3.164, "highest_filled_state_shares": {"O": 0.93, "Si": 0.01, "Hf": 0.0, "Be": 0.04, "Nb": 0.02}, "lowest_empty_state_shares": {"O": 0.33, "Si": 0.01, "Hf": 0.03, "Be": 0.01, "Nb": 0.62}, "threshold_shift_V": 1.017, "largest_force_left_eV_per_angstrom": 0.096, "dopants": {"Be": {"effective_coordination_number": 3.15, "oxygen_bond_angstrom": 1.582, "share_of_its_oxygens_on_Si": 0.2, "share_of_its_oxygens_on_Hf": 0.4}, "Nb": {"effective_coordination_number": 4.43, "oxygen_bond_angstrom": 1.914, "share_of_its_oxygens_on_Si": 0.22, "share_of_its_oxygens_on_Hf": 0.5}}, "Si_O_Si_bridges": 44, "oxygens_on_one_Si": 8, "O_O_bonds": 0}, "structure_from_the_learned_potentials": {"cell_angstrom": [10.5, 10.5, 29.0], "elements": "O Si O O O Si Si Si Si O O Si O O O O Si O O O O O O Si O Si O O O O O Si O O O O Si O O Si O O Si O Si Si O O O Si Si Si Si O Si Si O Si O O O Si Si O O O O O O O O O O Hf O O O Hf Hf Hf O O O Hf O O O O Hf Hf Hf Hf O Hf Hf O O O O O Hf Hf O O O Hf Hf Hf O O O O O O O Hf O O O O O O O Hf O O Hf Hf Hf O O Hf O O O O Hf O O O O O O Hf Be Nb O O O Be Be O O Be O Nb O O O O Nb O O O Nb O", "tags": "1001110111111100000110001101011101111010101110000101000111010000011100012222111221212111111121221122212122212222111211122112121221112211221122121111111111111111111111", "positions_angstrom": [[4.143, 3.771, 13.578], [4.524, 10.298, 5.969], [1.972, 4.996, 6.515], [3.525, 0.097, 10.002], [0.291, 6.566, 14.038], [4.81, 3.143, 12.233], [3.104, 3.962, 7.085], [6.921, 7.273, 13.105], [6.206, 10.072, 13.129], [0.703, 8.522, 10.606], [6.465, 8.646, 13.835], [0.711, 9.602, 11.852], [1.131, 4.898, 16.042], [7.647, 4.782, 11.073], [4.598, 0.019, 7.607], [3.506, 0.895, 5.305], [0.924, 6.164, 6.98], [7.426, 4.479, 6.362], [9.435, 8.549, 8.679], [8.531, 7.382, 12.92], [3.962, 1.764, 12.027], [1.912, 10.171, 6.91], [0.801, 6.593, 8.549], [9.848, 1.529, 6.313], [10.197, 0.352, 11.646], [4.923, 0.455, 15.725], [3.828, 8.836, 5.744], [8.443, 2.258, 11.128], [4.62, 3.964, 6.418], [2.207, 10.174, 12.145], [4.732, 6.279, 9.748], [10.41, 7.553, 9.536], [3.237, 8.404, 8.263], [4.903, 9.908, 12.176], [6.206, 7.291, 11.662], [0.177, 8.918, 13.208], [3.634, 0.25, 11.619], [7.57, 10.186, 7.562], [9.04, 3.8, 13.094], [2.565, 8.672, 6.789], [7.557, 0.076, 12.374], [9.697, 3.078, 6.72], [7.91, 3.495, 12.034], [3.309, 0.477, 15.369], [5.906, 7.333, 10.062], [2.15, 1.126, 6.188], [9.974, 0.565, 7.626], [9.91, 5.659, 6.596], [6.497, 2.114, 6.949], [4.705, 4.706, 9.423], [7.138, 0.727, 6.378], [8.643, 0.689, 11.311], [8.919, 4.444, 7.068], [8.658, 4.427, 8.686], [4.135, 9.626, 8.892], [8.266, 5.565, 9.811], [5.412, 8.798, 9.556], [9.724, 7.818, 13.892], [6.092, 4.233, 8.564], [0.221, 0.548, 15.21], [2.488, 2.455, 7.084], [8.942, 10.105, 8.444], [6.124, 3.7, 7.021], [1.508, 7.546, 6.306], [8.492, 1.073, 5.534], [7.22, 6.727, 9.312], [8.399, 0.056, 9.871], [9.541, 6.439, 10.318], [3.309, 4.565, 8.55], [6.03, 0.002, 5.433], [0.724, 1.404, 5.456], [4.6, 3.928, 10.829], [3.592, 2.742, 21.877], [5.342, 3.859, 22.158], [0.095, 5.269, 21.676], [5.335, 5.23, 23.627], [9.308, 8.184, 15.414], [7.313, 0.028, 19.544], [7.159, 5.52, 19.602], [7.095, 1.276, 23.267], [7.092, 0.019, 21.686], [7.487, 9.132, 18.085], [1.841, 10.479, 23.639], [5.217, 3.285, 17.979], [7.089, 7.993, 21.868], [5.323, 9.683, 19.706], [1.79, 6.587, 19.726], [1.831, 9.28, 20.077], [1.777, 8.125, 18.332], [3.412, 0.253, 19.598], [0.099, 5.377, 19.476], [1.95, 2.86, 18.357], [3.58, 5.27, 21.676], [8.544, 2.77, 18.338], [8.845, 3.857, 22.161], [8.838, 5.232, 23.628], [1.607, 4.027, 20.015], [5.364, 4.244, 19.939], [8.847, 10.48, 23.638], [5.342, 10.48, 23.641], [5.339, 9.11, 22.168], [3.741, 5.806, 19.572], [3.589, 0.018, 21.684], [2.757, 9.954, 17.898], [0.094, 2.742, 21.878], [3.585, 6.521, 23.262], [1.842, 3.86, 22.164], [0.119, 0.065, 19.52], [0.094, 0.02, 21.68], [0.088, 7.994, 21.871], [5.346, 2.422, 23.687], [1.834, 7.673, 23.691], [8.813, 4.129, 20.05], [8.862, 6.576, 19.167], [3.839, 1.916, 18.621], [3.593, 1.273, 23.267], [8.394, 1.59, 16.641], [0.444, 6.739, 17.527], [6.878, 6.922, 17.068], [1.845, 2.422, 23.695], [5.34, 7.67, 23.689], [10.011, 3.129, 15.44], [5.836, 0.562, 14.361], [7.087, 6.523, 23.257], [8.887, 5.528, 16.33], [7.085, 5.268, 21.672], [5.6, 8.238, 17.92], [8.84, 9.11, 22.164], [0.094, 1.271, 23.268], [7.259, 3.443, 15.25], [3.673, 7.346, 18.093], [8.906, 7.626, 17.31], [7.096, 2.743, 21.874], [8.835, 7.672, 23.688], [5.581, 1.791, 16.437], [1.723, 1.381, 19.864], [1.838, 9.11, 22.165], [3.588, 7.993, 21.877], [5.614, 6.82, 19.582], [10.4, 3.864, 18.007], [1.839, 5.23, 23.638], [8.843, 2.423, 23.694], [8.925, 9.426, 20.169], [0.088, 6.524, 23.261], [9.755, 1.686, 15.806], [1.643, 0.04, 16.217], [2.983, 6.05, 14.879], [1.322, 3.638, 13.702], [6.604, 6.044, 14.11], [7.083, 2.067, 15.883], [10.129, 4.38, 16.377], [2.661, 2.868, 16.266], [10.47, 9.198, 18.019], [10.237, 3.523, 13.961], [7.162, 4.261, 17.987], [6.962, 5.149, 15.774], [3.421, 4.416, 18.234], [5.26, 4.674, 16.448], [0.812, 1.235, 17.572], [1.742, 8.541, 16.069], [2.689, 4.018, 14.813], [6.7, 1.871, 18.868], [9.07, 1.326, 19.551], [5.187, 9.611, 16.562], [1.384, 6.664, 15.532], [6.404, 3.016, 12.513]]}, "structure_after_r2SCAN": {"cell_angstrom": [10.5, 10.5, 29.0], "elements": "O Si O O O Si Si Si Si O O Si O O O O Si O O O O O O Si O Si O O O O O Si O O O O Si O O Si O O Si O Si Si O O O Si Si Si Si O Si Si O Si O O O Si Si O O O O O O O O O O Hf O O O Hf Hf Hf O O O Hf O O O O Hf Hf Hf Hf O Hf Hf O O O O O Hf Hf O O O Hf Hf Hf O O O O O O O Hf O O O O O O O Hf O O Hf Hf Hf O O Hf O O O O Hf O O O O O O Hf Be Nb O O O Be Be O O Be O Nb O O O O Nb O O O Nb O", "tags": "1001110111111100000110001101011101111010101110000101000111010000011100012222111221212111111121221122212122212222111211122112121221112211221122121111111111111111111111", "positions_angstrom": [[4.079, 3.803, 13.54], [4.524, 10.298, 5.969], [1.972, 4.996, 6.515], [3.513, 0.105, 9.987], [0.172, 6.557, 14.017], [4.771, 3.171, 12.21], [3.104, 3.962, 7.085], [6.899, 7.33, 13.068], [6.189, 10.102, 13.11], [0.699, 8.526, 10.607], [6.406, 8.673, 13.826], [0.708, 9.615, 11.84], [1.128, 4.979, 16.018], [7.627, 4.79, 11.06], [4.598, 0.019, 7.607], [3.506, 0.895, 5.305], [0.924, 6.164, 6.98], [7.426, 4.479, 6.362], [9.435, 8.549, 8.679], [8.497, 7.516, 12.837], [3.926, 1.796, 11.995], [1.912, 10.171, 6.91], [0.801, 6.593, 8.549], [9.848, 1.529, 6.313], [10.179, 0.352, 11.658], [4.887, 0.522, 15.657], [3.828, 8.836, 5.744], [8.414, 2.26, 11.132], [4.62, 3.964, 6.418], [2.193, 10.203, 12.13], [4.733, 6.297, 9.708], [10.409, 7.554, 9.534], [3.237, 8.404, 8.263], [4.879, 9.949, 12.175], [6.169, 7.303, 11.642], [0.221, 8.917, 13.209], [3.613, 0.278, 11.598], [7.57, 10.186, 7.562], [8.98, 3.806, 13.101], [2.565, 8.672, 6.789], [7.546, 0.071, 12.358], [9.697, 3.078, 6.72], [7.868, 3.502, 12.02], [3.294, 0.54, 15.24], [5.904, 7.345, 10.037], [2.15, 1.126, 6.188], [9.974, 0.565, 7.626], [9.91, 5.659, 6.596], [6.497, 2.114, 6.949], [4.706, 4.722, 9.406], [7.138, 0.727, 6.378], [8.633, 0.694, 11.305], [8.919, 4.444, 7.068], [8.658, 4.427, 8.686], [4.135, 9.626, 8.892], [8.264, 5.569, 9.805], [5.418, 8.815, 9.55], [9.684, 7.868, 13.847], [6.092, 4.233, 8.564], [0.199, 0.649, 15.108], [2.488, 2.455, 7.084], [8.942, 10.105, 8.444], [6.124, 3.7, 7.021], [1.508, 7.546, 6.306], [8.492, 1.073, 5.534], [7.226, 6.738, 9.305], [8.402, 0.057, 9.869], [9.542, 6.436, 10.316], [3.309, 4.565, 8.55], [6.03, 0.002, 5.433], [0.724, 1.404, 5.456], [4.583, 3.968, 10.82], [3.549, 2.888, 21.777], [5.299, 4.005, 22.058], [0.052, 5.415, 21.576], [5.292, 5.376, 23.527], [9.24, 8.251, 15.355], [7.269, 0.154, 19.451], [7.109, 5.647, 19.485], [7.052, 1.422, 23.168], [7.05, 0.165, 21.586], [7.433, 9.243, 18.007], [1.798, 10.626, 23.54], [5.164, 3.382, 17.888], [7.047, 8.139, 21.768], [5.276, 9.795, 19.628], [1.746, 6.72, 19.654], [1.791, 9.407, 19.975], [1.735, 8.231, 18.241], [3.37, 0.366, 19.497], [0.064, 5.499, 19.397], [1.886, 2.95, 18.268], [3.538, 5.416, 21.576], [8.506, 2.878, 18.246], [8.803, 4.004, 22.061], [8.796, 5.378, 23.528], [1.593, 4.164, 19.93], [5.322, 4.365, 19.841], [8.805, 10.626, 23.538], [5.3, 10.626, 23.541], [5.297, 9.256, 22.068], [3.674, 5.904, 19.475], [3.546, 0.164, 21.584], [2.674, 10.096, 17.794], [0.052, 2.889, 21.779], [3.543, 6.667, 23.162], [1.8, 4.006, 22.064], [0.072, 0.185, 19.411], [0.051, 0.166, 21.58], [0.046, 8.14, 21.772], [5.303, 2.569, 23.587], [1.792, 7.819, 23.591], [8.752, 4.253, 19.955], [8.835, 6.698, 19.113], [3.797, 2.022, 18.546], [3.551, 1.419, 23.168], [8.351, 1.618, 16.59], [0.414, 6.833, 17.454], [6.853, 6.965, 17.102], [1.802, 2.568, 23.595], [5.297, 7.816, 23.59], [9.974, 3.206, 15.456], [5.865, 0.618, 14.338], [7.044, 6.669, 23.157], [8.869, 5.597, 16.297], [7.042, 5.415, 21.572], [5.563, 8.323, 17.871], [8.798, 9.257, 22.064], [0.052, 1.417, 23.168], [7.222, 3.491, 15.238], [3.622, 7.452, 18.001], [8.878, 7.751, 17.27], [7.054, 2.89, 21.774], [8.793, 7.818, 23.588], [5.531, 1.855, 16.383], [1.68, 1.5, 19.763], [1.795, 9.257, 22.065], [3.545, 8.139, 21.777], [5.544, 6.935, 19.534], [10.375, 3.969, 17.963], [1.796, 5.377, 23.538], [8.801, 2.569, 23.594], [8.881, 9.555, 20.067], [0.045, 6.67, 23.161], [9.759, 1.746, 15.827], [1.622, 0.134, 16.102], [2.913, 6.113, 14.763], [1.258, 3.685, 13.667], [6.656, 6.095, 14.081], [7.046, 2.086, 15.823], [10.107, 4.484, 16.344], [2.599, 2.886, 16.2], [10.405, 9.272, 17.947], [10.177, 3.563, 13.963], [7.12, 4.359, 17.896], [6.961, 5.2, 15.752], [3.363, 4.512, 18.14], [5.215, 4.77, 16.38], [0.706, 1.319, 17.474], [1.684, 8.638, 15.98], [2.626, 4.072, 14.761], [6.666, 1.994, 18.791], [9.026, 1.452, 19.473], [5.119, 9.683, 16.51], [1.341, 6.74, 15.451], [6.36, 3.035, 12.5]]}, "run_times": ["melt and quench of 2 cells with the learned potential PET-MAD, 64 runs (166 atoms): 3,505 to 8,430 s each on 4 vCPUs (AMD EPYC).", "r²SCAN relaxation, 128 runs (166 atoms): 115 to 928 s each on 16 vCPUs (AMD EPYC, Intel Xeon).", "HSE06 single point, 4 runs (166 atoms): 408 to 660 s each on 16 vCPUs (AMD EPYC, Intel Xeon)."]}